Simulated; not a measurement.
{"formula": "CuTcO4", "space_group": "Cmcm", "property": "spin–orbit splittings at the band edges", "method": {"name": "r²SCAN with spin–orbit coupling", "program": "dft", "known_error": "In our tests on 11 semiconductors with no atom heavier than tellurium, r²SCAN's split-off energies were typically 5% under the measured ones (in Carrier and Wei, arXiv:cond-mat/0403409), while its gaps are usually too narrow, and its spin splittings have had only one test against measurement (Sakano et al., arXiv:1205.3005)."}, "notes": ["The bands, and so the gap, were made self-consistent with spin–orbit coupling, with no atom moved.", "The crystal has an inversion, which with time reversal keeps every level twofold, so no band's spins are split.", "Coordinates of k are in the reciprocal axes of the conventional cell.", "The remaining notes are on the crystal's structure and ground state.", "r²SCAN puts Cu's and Ag's filled d levels too high, so such a compound's gap is typically 0.8 to 1.5 eV too narrow, and can close."], "values": {"r²SCAN_gap_without_the_coupling_eV": 0.45, "r²SCAN_gap_with_the_coupling_eV": 0.45, "valence_top_at": "Γ", "conduction_bottom_at": "zone-boundary point k = (0, 1, 0)", "valence_spin_splitting_meV": 0, "valence_spin_splitting_coefficient_α_eV_Å": 0, "conduction_spin_splitting_meV": 0, "conduction_spin_splitting_coefficient_α_eV_Å": 0}, "structure": {"cell": {"a": 5.805, "b": 8.317, "c": 6.481}, "sites": [["Cu", "4a", 0, 0, 0], ["Tc", "4c", 0, 0.3552, 0.25], ["O", "8f", 0, 0.2321, 0.0338], ["O", "8g", 0.249, 0.4734, 0.25]], "relaxed_in": "r²SCAN", "starting_structure": "a calculated one from the Alexandria database"}, "ground_state": {"method": "r²SCAN", "program": "dft", "energy_above_hull_meV_per_atom": 0, "magnetic_order": "none"}, "notes_on_the_results": {"notes": ["Without the coupling, neither edge is a threefold level that lies clear of the other bands, so no split-off energy is given."]}, "run_times": {"this_property": ["r²SCAN+SOC single point with band energies (12 atoms, 108 k-points, with a search for the band edges over many further k-points): 11 s on 16 vCPUs (Intel Xeon)."]}}